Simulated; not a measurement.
{"formula": "Li2PbCeCl8", "space_group": "P-1", "property": "orbital make-up of the electronic states", "method": {"name": "r²SCAN+rVV10, with Löwdin's projections of the states", "program": "our DFT code", "known_error": "In our tests on 61 crystals, our DFT code and VASP agreed within 0.05 eV on a centre and 1 point on a share nine times in ten, but another choice of orbitals often changes a share by 10 to 60% of itself, and typically moves a centre by 0.1 eV, or by 0.3 for an early metal's d and 0.7 for a metal's p."}, "notes": ["Our DFT code projects the states on free atoms' orbitals, made orthogonal by Löwdin's method, and our own script averages over energy, so counts and shares are approximate.", "A shell's centre is the mean energy of the middle 80% of its filled states, over all its element's atoms, and its marks are the means around their 10% and 90% points. Its count includes its share of the bonds, so a formally empty shell has one too.", "Energies are from the valence-band top, and states are counted down to −12 eV, or −17 for Pb 6s, Pb 6p, Ce 5d and Cl 3p. A shell may have gaps between its marks, so its centre is a mean and needn't be a level. Weight in a distant band can pull a mark far out, and the centre too.", "The shares of the highest filled and the lowest empty state are means over any states that are degenerate with them. Those within 0.3 eV can differ, since a flatter band nearby can outweigh that state.", "The rest of the states lies in shells that aren't named, such as most elements' outer s, or in no orbital, as between the atoms. Most metals' empty p shells aren't projected on, so their neighbours' counts and shares take in part of that weight.", "The d shell of Ce is wide enough to take in part of the neighbours' states, so its weight in the filled states can be too high.", "These states are calculated without spin–orbit coupling, which would split Ce 4f and Pb 6p."], "caution": "The crystal's structure or ground state is in some doubt; see the notes after the results.", "structure": {"cell": {"a": 6.277, "b": 6.515, "c": 8.507, "alpha": 71.68, "beta": 90.36, "gamma": 79.2}, "sites": [["Li", "2i", 0.4573, 0.3568, 0.1738], ["Pb", "1a", 0, 0, 0], ["Ce", "1b", 0, 0, 0.5], ["Cl", "2i", 0.1183, 0.234, 0.6727], ["Cl", "2i", 0.0985, 0.2642, 0.2059], ["Cl", "2i", 0.3841, 0.7513, 0.5512], ["Cl", "2i", 0.4225, 0.7361, 0.0587]], "relaxed_in": "r²SCAN+rVV10", "starting_structure": "a calculated one from the Alexandria database"}, "values": {"filled_shells": {"Pb 6s": {"electrons_per_atom": 2.0, "centre_eV": -5.74, "lower_mark_eV": -7.2, "upper_mark_eV": -0.2}, "Pb 6p": {"electrons_per_atom": 1.2, "centre_eV": null, "lower_mark_eV": null, "upper_mark_eV": -1.7}, "Ce 5d": {"electrons_per_atom": 2.0, "centre_eV": null, "lower_mark_eV": null, "upper_mark_eV": -1.6}, "Ce 4f": {"electrons_per_atom": 1.0, "centre_eV": -1.4, "lower_mark_eV": -2.1, "upper_mark_eV": -0.7}, "Cl 3p": {"electrons_per_atom": 5.4, "centre_eV": -1.73, "lower_mark_eV": -2.9, "upper_mark_eV": -0.7}}, "shares_within_0.3_eV_of_the_valence_band_top_percent": {"Cl 3p": 79, "Pb 6s": 16, "Ce 4f": 3, "Ce 5d": 2, "the rest": 1}, "shares_within_0.3_eV_of_the_conduction_band_bottom_percent": {"Ce 4f": 96, "Cl 3p": 3}, "shares_of_the_highest_filled_state_percent": {"Cl 3p": 76, "Pb 6s": 15, "Ce 4f": 7, "the rest": 1}, "shares_of_the_lowest_empty_state_percent": {"Ce 4f": 100}}, "ground_state": {"method": "r²SCAN+rVV10", "program": "our DFT code", "energy_above_hull_meV_per_atom": 61, "magnetic_order": "none"}, "notes_on_the_results": {"notes": ["Part of Pb 6p lies far down, among the s bands, which pull its lower mark down to −13.7 eV, and can pull its centre too, which comes out at −4.05 eV, so neither is given as a value.", "Part of Ce 5d lies far down, among the s bands, which pull its lower mark down to −14.2 eV, and can pull its centre too, which comes out at −4.29 eV, so neither is given as a value.", "The remaining notes are on the crystal's structure and ground state.", "Spin–orbit coupling narrows the gap in r²SCAN+rVV10 little, if at all. In our tests on such compounds of Pb, Bi or Po, that gap was typically 20 to 30% narrower than HSE06's, which may itself be too wide."]}, "run_times": {"this_property": ["Our DFT code, r²SCAN+rVV10 single point with density of states (12 atoms, 48 k-points, 567-point k-mesh for the density of states): 77 s on 16 vCPUs (Intel Xeon)."]}}